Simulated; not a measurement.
{"formula": "La4GeBi", "space_group": "P2_1/m", "property": "orbital make-up of the electronic states", "method": {"name": "r²SCAN, with Löwdin's projections of the states", "program": "our DFT code", "known_error": "In our tests on 61 crystals, our DFT code and VASP agreed within 0.05 eV on a centre and 1 point on a share nine times in ten, but another choice of orbitals often changes a share by 10 to 60% of itself, and typically moves a centre by 0.1 eV, or by 0.3 for an early metal's d and 0.7 for a metal's p."}, "notes": ["Our DFT code projects the states on free atoms' orbitals, made orthogonal by Löwdin's method, and our own script averages over energy, so counts and shares are approximate.", "The values leave out spin–orbit coupling.", "The remaining notes are on the crystal's structure and ground state.", "r²SCAN can give a metal moments that are too large, or that the real one lacks, and can choose the wrong order."], "caution": "The crystal's structure or ground state is in some doubt; see the notes after the results.", "values": {"filled_shells": null, "shares_at_the_fermi_level_percent": null}, "structure": {"cell": {"a": 6.15, "b": 7.019, "c": 9.194, "beta": 103.07}, "sites": [["La", "2e", 0.1554, 0.25, 0.0453], ["La", "2e", 0.7937, 0.25, 0.6436], ["La", "4f", 0.3173, 0.5283, 0.7456], ["Ge", "2e", 0.6456, 0.25, 0.9481], ["Bi", "2e", 0.2251, 0.25, 0.4191]], "relaxed_in": "r²SCAN", "starting_structure": "a calculated one from the Alexandria database"}, "ground_state": {"method": "r²SCAN", "program": "our DFT code", "energy_above_hull_meV_per_atom": 93, "magnetic_order": "antiferromagnetic"}, "notes_on_the_results": {"notes": ["A run for this analysis departs from the ground state's: a moment differs by 0.25 μB. So one of the two isn't converged, or they are in different states. For that reason its figures, which follow, don't count as the crystal's values. Filled states per atom, of the shells that this analysis covers, with their centre, and in brackets their mean energies around the 10% and the 90% mark: La 5d, 2.2 electrons at −1.43 eV (−4.62 to −0.17); La 4f, 0.1 electrons at −1.10 eV (−3.16 to −0.10); Ge 4s, 1.3 electrons at −7.95 eV (−8.15 to −7.51); Ge 4p, 2.9 electrons at −1.83 eV (−2.76 to −1.10); Bi 6s, 1.6 electrons at −10.90 eV (−11.00 to −10.57); Bi 6p, 3.6 electrons at −2.56 eV (−3.26 to −1.44). Energies are from the Fermi level, and states are counted down to −12 eV, or −17 for La 5d, Ge 4s, Ge 4p, Bi 6s and Bi 6p. A shell may have gaps between its marks, and a little weight in a distant band can pull either one far out. The d shell of La is wide enough to take in part of its neighbours' states, so its count can be too high. The f shell of La is empty in the free atom, so what is counted in it is mixed in from other states, and depends much on the projection.", "A run for this analysis departs from the ground state's: a moment differs by 0.25 μB. So one of the two isn't converged, or they are in different states. For that reason its figures, which follow, don't count as the crystal's values. States at the Fermi level, per eV and per atom of each element: La 5d 0.834, La 4f 0.086, Ge 4s 0.016, Ge 4p 0.163, Bi 6s 0.023 and Bi 6p 0.124. So the states there are 76% La 5d, 8% La 4f, 4% Ge 4p, 1% Bi 6s, 3% Bi 6p and 8% in other orbitals. The d shell of La is wide enough to take in part of its neighbours' states, so its share can be too high. The f shell of La is empty in the free atom, so its share depends much on the projection. All the states, of both spins, per eV and atom: 0.729 at the Fermi level. Below it they average 1.070 over 0.3 eV and 0.730 over 1.5 eV, and above it 1.128 and 1.269. Averaged over about 0.1 eV, the curve that gives those means has 1.282 at its own Fermi level, so the figures at the Fermi level depend much on how the states are smeared and sampled. Within 1.5 eV of the Fermi level, and averaged over about 0.1 eV, that density is highest (2.48) at the upper end of that range. It is lowest (0.21) at −1.00 eV.", "The remaining notes are on the crystal's structure and ground state.", "Started from a learned potential's guess instead, DFT relaxes the crystal into another form, with space group P2_1/m and 33.74 Å³ per atom, which is 24 meV per atom lower, and which the energy above the hull doesn't count.", "Against the structure on which the magnetic orders were first compared, the lowest one's relaxation strains the crystal by up to 1.6% and shifts atoms by up to 0.07 Å."]}, "run_times": {"this_property": ["Our DFT code, r²SCAN single point with density of states, 3 runs (12 atoms, 880-point k-mesh for the density of states, spin-polarised): from 7.8 min (120 k-points) to 39 min (432 k-points) on 16 vCPUs, summing to 66 min.", "Our DFT code, r²SCAN single point with density of states (12 atoms, 432 k-points, 880-point k-mesh for the density of states, spin-polarised): 24 min on 32 vCPUs (Intel Xeon).", "Together these used 30 vCPU-hours."]}}